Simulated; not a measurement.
{"series": "cyclo[C(CHCH2)CHCHCHCH]* + O* → cyclo[C(CHCH)CHCHCHCH]* + OH*, on the clean faces of conductors", "what_changes": "the face", "about": "These values are gathered from the members' own records, and the series may have further members that aren't given here. A pair of members is compared in the methods that have both. The methods disagree on it if two put it in opposite orders, each by more than any stated margin, and it's otherwise too close to tell if one is within that margin. Signs are counted likewise. A percentage is null where the mean size is within the margin. Agreement between methods doesn't show that they're right.", "quantities": [{"quantity": "the reaction's energy, in eV", "methods_and_checks": ["Plane-wave PAW DFT. rev-vdW-DF2 made the structures and vibrations, from starts that learned potentials proposed, and r²SCAN+rVV10, optB88-vdW and RPBE are single points on those structures. optB88-vdW is close kin to rev-vdW-DF2, so their agreement shows little, and RPBE has no dispersion, so it binds large fragments too weakly. A star marks what is adsorbed. Each fragment is alone in its cell on a clean face, where a film that grows is crowded and rough. Energies are electronic, with no zero-point energy unless they say so. Against 9 binding energies of H, O and small molecules on Ru, Rh and Ir, derived from measurements, the mean absolute error was 0.33 eV (29% of the mean size) in rev-vdW-DF2, 0.49 (43%) in r²SCAN+rVV10, 0.33 (29%) in optB88-vdW and 0.29 (25%) in RPBE. In rev-vdW-DF2, all of them were too strong. RPBE's error is mostly that of NH₃ and two alkanes, which it binds too weakly or not at all. In rev-vdW-DF2, 7 differences between them of over 0.2 eV (0.61 on average) were 25% off, and 100% had the right sign. So rev-vdW-DF2 missed our pass mark (0.2 eV and 25%, with differences under 50% off and 85% right in sign). Trends between faces are barely tested. No measured case had a halogen, a precursor or a large ligand, or was on Mo or a compound."], "members": [{"member": "Co(0001)", "rev-vdW-DF2": 0.29, "r²SCAN+rVV10": 0.02, "optB88-vdW": 0.33, "RPBE": 0.31}, {"member": "Ir(111)", "rev-vdW-DF2": 0.32, "r²SCAN+rVV10": 0.24, "optB88-vdW": 0.4, "RPBE": 0.32}, {"member": "Ir(211)", "rev-vdW-DF2": 0.37, "r²SCAN+rVV10": 0.3, "optB88-vdW": 0.46, "RPBE": 0.58}, {"member": "Mo(110)", "rev-vdW-DF2": 0.73, "r²SCAN+rVV10": 0.72, "optB88-vdW": 0.79, "RPBE": 0.79}, {"member": "Ni(111)", "rev-vdW-DF2": 0.21, "r²SCAN+rVV10": 0.01, "optB88-vdW": 0.24, "RPBE": 0.27}, {"member": "Rh(100)", "rev-vdW-DF2": -0.01, "r²SCAN+rVV10": -0.03, "optB88-vdW": 0.03, "RPBE": -0.02}, {"member": "Rh(111)", "rev-vdW-DF2": 0.29, "r²SCAN+rVV10": 0.21, "optB88-vdW": 0.36, "RPBE": 0.42}, {"member": "Rh(211)", "rev-vdW-DF2": 0.13, "r²SCAN+rVV10": 0.02, "optB88-vdW": 0.22, "RPBE": 0.4}, {"member": "Ru(0001)", "rev-vdW-DF2": 0.55, "r²SCAN+rVV10": 0.58, "optB88-vdW": 0.6, "RPBE": 0.58}, {"member": "Ru(10-11)", "rev-vdW-DF2": 0.31, "r²SCAN+rVV10": 0.24, "optB88-vdW": 0.37, "RPBE": 0.38}], "agreement": {"margin": 0.05, "all methods but RPBE": {"on_each_member's_sign": {"agree": 6, "disagree": 0, "too_close_to_tell": 4}, "on_each_pair's_order": {"agree": 32, "disagree": 0, "too_close_to_tell": 13}}, "all methods": {"on_each_member's_sign": {"agree": 6, "disagree": 0, "too_close_to_tell": 4}, "on_each_pair's_order": {"agree": 27, "disagree": 3, "too_close_to_tell": 15}}, "r²SCAN+rVV10 against rev-vdW-DF2": {"on_each_member's_sign": {"agree": 6, "disagree": 0, "too_close_to_tell": 4}, "on_each_pair's_order": {"agree": 32, "disagree": 0, "too_close_to_tell": 13}, "mean_difference": -0.088, "mean_absolute_difference_as_percent_of_the_mean_size": 29.3, "mean_absolute_difference_in_changes_between_members_as_percent_of_their_mean_size": 43.0}, "optB88-vdW against rev-vdW-DF2": {"on_each_member's_sign": {"agree": 9, "disagree": 0, "too_close_to_tell": 1}, "on_each_pair's_order": {"agree": 37, "disagree": 0, "too_close_to_tell": 8}, "mean_difference": 0.061, "mean_absolute_difference_as_percent_of_the_mean_size": 19.0, "mean_absolute_difference_in_changes_between_members_as_percent_of_their_mean_size": 10.9}, "RPBE against rev-vdW-DF2": {"on_each_member's_sign": {"agree": 9, "disagree": 0, "too_close_to_tell": 1}, "on_each_pair's_order": {"agree": 30, "disagree": 3, "too_close_to_tell": 12}, "mean_difference": 0.084, "mean_absolute_difference_as_percent_of_the_mean_size": 26.8, "mean_absolute_difference_in_changes_between_members_as_percent_of_their_mean_size": 44.3}}}, {"quantity": "the barrier, as the rise from the reactants to the highest of them, the top and the products, in eV", "methods_and_checks": ["Plane-wave PAW DFT. rev-vdW-DF2 made the structures and vibrations, from starts that learned potentials proposed, and r²SCAN+rVV10, optB88-vdW and RPBE are single points on those structures. optB88-vdW is close kin to rev-vdW-DF2, so their agreement shows little, and RPBE has no dispersion, so it binds large fragments too weakly. A star marks what is adsorbed. Each fragment is alone in its cell on a clean face, where a film that grows is crowded and rough. Energies are electronic, with no zero-point energy unless they say so. Against 15 barriers of small molecules on Ru, Rh, Ir and NiAl, derived from measurements (three are those of functionals that match molecular beams, one of them RPBE), the mean absolute error was 0.41 eV (46% of the mean size) in rev-vdW-DF2, 0.50 (55%) in r²SCAN+rVV10, 0.35 (39%) in optB88-vdW and 0.16 (18%) in RPBE. On average rev-vdW-DF2 put the 7 from the gas 0.56 eV (77%) too low, the 5 splittings on the surface 0.29 eV (31%) too low and the 3 recombinations 0.28 eV (22%) too high. In rev-vdW-DF2, 29 differences between them of over 0.2 eV (0.87 on average) were 58% off, and 86% had the right sign. So rev-vdW-DF2 missed our pass mark (0.2 eV and 25%, with differences under 50% off and 85% right in sign). RPBE met it. Trends between faces are barely tested. No measured case had a halogen, a precursor or a large ligand, or was on Mo or a silicide."], "members": [{"member": "Co(0001)", "rev-vdW-DF2": 1.09, "r²SCAN+rVV10": 0.85, "optB88-vdW": 1.16, "RPBE": 1.1}, {"member": "Ir(111)", "rev-vdW-DF2": 1.54, "r²SCAN+rVV10": 1.65, "optB88-vdW": 1.6, "RPBE": 1.6}, {"member": "Ir(211)", "rev-vdW-DF2": 1.54, "r²SCAN+rVV10": 1.55, "optB88-vdW": 1.67, "RPBE": 1.86}, {"member": "Mo(110)", "rev-vdW-DF2": 1.32, "r²SCAN+rVV10": 1.39, "optB88-vdW": 1.4, "RPBE": 1.4}, {"member": "Ni(111)", "rev-vdW-DF2": 1.21, "r²SCAN+rVV10": 1.08, "optB88-vdW": 1.27, "RPBE": 1.27}, {"member": "Rh(100)", "rev-vdW-DF2": 1.22, "r²SCAN+rVV10": 1.29, "optB88-vdW": 1.33, "RPBE": 1.36}, {"member": "Rh(111)", "rev-vdW-DF2": 1.49, "r²SCAN+rVV10": 1.54, "optB88-vdW": 1.61, "RPBE": 1.64}, {"member": "Rh(211)", "rev-vdW-DF2": 1.13, "r²SCAN+rVV10": 1.11, "optB88-vdW": 1.26, "RPBE": 1.48}, {"member": "Ru(0001)", "rev-vdW-DF2": 1.62, "r²SCAN+rVV10": 1.76, "optB88-vdW": 1.67, "RPBE": 1.65}, {"member": "Ru(10-11)", "rev-vdW-DF2": 1.3, "r²SCAN+rVV10": 1.31, "optB88-vdW": 1.43, "RPBE": 1.43}], "agreement": {"margin": 0.05, "all methods but RPBE": {"on_each_member's_sign": {"agree": 10, "disagree": 0}, "on_each_pair's_order": {"agree": 36, "disagree": 1, "too_close_to_tell": 8}}, "all methods": {"on_each_member's_sign": {"agree": 10, "disagree": 0}, "on_each_pair's_order": {"agree": 30, "disagree": 5, "too_close_to_tell": 10}}, "r²SCAN+rVV10 against rev-vdW-DF2": {"on_each_member's_sign": {"agree": 10, "disagree": 0}, "on_each_pair's_order": {"agree": 37, "disagree": 0, "too_close_to_tell": 8}, "mean_difference": 0.007, "mean_absolute_difference_as_percent_of_the_mean_size": 6.3, "mean_absolute_difference_in_changes_between_members_as_percent_of_their_mean_size": 57.0}, "optB88-vdW against rev-vdW-DF2": {"on_each_member's_sign": {"agree": 10, "disagree": 0}, "on_each_pair's_order": {"agree": 37, "disagree": 0, "too_close_to_tell": 8}, "mean_difference": 0.094, "mean_absolute_difference_as_percent_of_the_mean_size": 7.0, "mean_absolute_difference_in_changes_between_members_as_percent_of_their_mean_size": 17.2}, "RPBE against rev-vdW-DF2": {"on_each_member's_sign": {"agree": 10, "disagree": 0}, "on_each_pair's_order": {"agree": 31, "disagree": 4, "too_close_to_tell": 10}, "mean_difference": 0.133, "mean_absolute_difference_as_percent_of_the_mean_size": 9.9, "mean_absolute_difference_in_changes_between_members_as_percent_of_their_mean_size": 57.6}}}]}